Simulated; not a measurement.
{"formula": "RbKZn2P2", "space_group": "P-3m1", "property": "band gap", "method": {"name": "HSE06, without phonons or spin–orbit coupling, but for the values that name the coupling", "program": "dft", "known_error": "In our tests on 150 semiconductors to which it gave 1 to 4 eV, HSE06 missed the measured gap by 0.3 eV on average, and was up to about 1 eV too narrow in ionic ones."}, "structure": {"cell": {"a": 4.059, "c": 10.381}, "sites": [["Rb", "1a", 0, 0, 0], ["K", "1b", 0, 0, 0.5], ["Zn", "2d", "1/3", "2/3", 0.2593], ["P", "2d", "1/3", "2/3", 0.7413]], "relaxed_in": "r²SCAN+rVV10", "starting_structure": "a calculated one from the Open Quantum Materials Database"}, "values": {"band_gap_eV": 1.61, "gap_type": "direct", "valence_top_at": "Γ", "conduction_bottom_at": "Γ", "least_direct_gap_eV": 1.61, "band_gap_with_spin_orbit_eV": 1.59}, "ground_state": {"method": "r²SCAN+rVV10", "program": "dft", "energy_above_hull_meV_per_atom": 0, "band_gap_eV": 1.2, "magnetic_order": "none"}, "notes_on_the_results": {"notes": ["The gap with spin–orbit coupling is HSE06's, less the 0.02 eV that the coupling takes from the gap in r²SCAN on this structure."]}, "run_times": {"this_property": ["HSE06 single point with band energies (6 atoms, 144 k-points, bands at 2 k-points): 16 s on 16 vCPUs (AMD EPYC).", "r²SCAN single point, 2 runs (6 atoms): 6 s (72 k-points) and 11 s (243 k-points) on 4 vCPUs (AMD EPYC).", "r²SCAN single point with band energies, 2 runs (6 atoms, 72 k-points): 8 s (bands at 11 k-points) and 11 s (bands at 57 k-points) on 4 vCPUs (Intel Xeon).", "r²SCAN+SOC single point with band energies (6 atoms, 72 k-points, with a search for the band edges over many further k-points): 4 s on 16 vCPUs (AMD EPYC).", "Together these used 7.7 vCPU-minutes.", "Of these, the runs added for a study of the band edges with spin–orbit coupling (methods run: r²SCAN, r²SCAN+SOC) used 3.5 vCPU-minutes.", "A calculation may also rest on runs that weren't added for it."]}}